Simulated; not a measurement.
{"series": "Capture at the levels of Ag_In in zinc-blende InP", "what_changes": "the charge", "about": "These values are gathered from the members' own records, and the series may have further members that aren't given here. A pair of members is compared in the methods that have both. The methods disagree on it if two put it in opposite orders, each by more than any stated margin, and it's otherwise too close to tell if one is within that margin. Signs are counted likewise. A percentage is null where the mean size is within the margin. Agreement between methods doesn't show that they're right.", "quantities": [{"quantity": "the level above the valence band, in eV", "methods_and_checks": ["DFT, in supercells of 120 to 224 sites, with the screened hybrid HSE06, r²SCAN with 1/ε∞ of exact exchange (DD-r²SCAN), the middle-range hybrid HISS and plain r²SCAN. Each has its own band edges and its own curves, along the line between the two charges' minima. A small v is a vacancy. HSE06's levels passed their lab check, missing 55 measured ones, mostly in Si, Ge and GaN, by 0.13 eV on average (10% of the gap), while HISS's and r²SCAN's failed it. HSE06's differences within a host missed by 0.14 eV, nearly their own mean size, its only three in oxides were about 0.4 eV too shallow, and no gate oxide or silicon nitride was checked."], "members": [{"member": "(0/-1)", "HSE06": 0.34, "DD-r²SCAN": 0.4, "HISS": 0.43, "r²SCAN": 0.25}, {"member": "(-1/-2)", "HISS": 0.76}]}, {"quantity": "the mean of the two charges' relaxation energies, in eV", "methods_and_checks": ["DFT, in supercells of 120 to 224 sites, with the screened hybrid HSE06, r²SCAN with 1/ε∞ of exact exchange (DD-r²SCAN), the middle-range hybrid HISS and plain r²SCAN. Each has its own band edges and its own curves, along the line between the two charges' minima. A small v is a vacancy. These missed their lab check: 20 in HSE06, mostly in GaN, were too large by 0.17 eV on average (53% of their mean), as an offset and not a factor, though changes within a host were good to 28%."], "members": [{"member": "(0/-1)", "HSE06": 0.11, "DD-r²SCAN": 0.11, "HISS": 0.16, "r²SCAN": 0.08}, {"member": "(-1/-2)", "DD-r²SCAN": 0.12, "HISS": 0.16, "r²SCAN": 0.1}]}, {"quantity": "the classical barrier to capturing an electron, in eV, where the level is in the gap and the curves give one under 2.5", "methods_and_checks": ["DFT, in supercells of 120 to 224 sites, with the screened hybrid HSE06, r²SCAN with 1/ε∞ of exact exchange (DD-r²SCAN), the middle-range hybrid HISS and plain r²SCAN. Each has its own band edges and its own curves, along the line between the two charges' minima. A small v is a vacancy. These missed their lab check: half of 16 in HSE06 were 0.12 to 2.3 eV where the measured activation energy is under 0.09, so a high one doesn't show that the real capture is slow."], "members": [{"member": "(0/-1)", "note": "HSE06's, DD-r²SCAN's, HISS's and r²SCAN's rest on an extended curve."}, {"member": "(-1/-2)"}]}, {"quantity": "the classical barrier to capturing a hole, in eV, where the level is in the gap and the curves give one under 2.5", "methods_and_checks": ["DFT, in supercells of 120 to 224 sites, with the screened hybrid HSE06, r²SCAN with 1/ε∞ of exact exchange (DD-r²SCAN), the middle-range hybrid HISS and plain r²SCAN. Each has its own band edges and its own curves, along the line between the two charges' minima. A small v is a vacancy. These missed their lab check: half of 16 in HSE06 were 0.12 to 2.3 eV where the measured activation energy is under 0.09, so a high one doesn't show that the real capture is slow."], "members": [{"member": "(0/-1)", "note": "HSE06's, DD-r²SCAN's, HISS's and r²SCAN's rest on an extended curve."}, {"member": "(-1/-2)", "note": "HSE06's, DD-r²SCAN's, HISS's and r²SCAN's rest on an extended curve."}]}]}